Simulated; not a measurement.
{"formula": "Sr4Cu2O7", "space_group": "P2_1/c", "property": "Bader charges", "method": {"name": "r²SCAN, with Bader's analysis of the density", "program": "our DFT code", "known_error": "In our tests on over 100 crystals, our DFT code's and VASP's mean charges of an element differed by 0.01 e in the median, and by about 0.3 e at most, in perchlorates, where our DFT code's match a calculation with all the electrons."}, "notes": ["Sites are numbered by element in the order of the structure's list, and are given only where an element's atoms differ by 0.05 e or more.", "A Bader charge is not an oxidation state: in a salt it's usually smaller, and in an alloy it also counts how the atoms share the space.", "Our own script averages the atoms' charges, and gives any maximum of the density on a bond between two like atoms of a non-metal or metalloid to those atoms.", "The remaining notes are on the crystal's structure and ground state.", "In our tests on oxides and fluorides of Cu or Ag that is beyond divalent, the gap in r²SCAN was typically 45 to 65% narrower than HSE06's, which may itself be too wide."], "values": {"mean_charges_e": {"Sr": 1.58, "Cu": 1.21, "O": -1.25}, "charges_of_unlike_sites_e": {"O1": -1.25, "O2": -1.17, "O3": -1.29, "O4": -1.29}, "mean_basin_volumes_Å3": {"Sr": 16.3, "Cu": 9.4, "O": 13.7}}, "structure": {"cell": {"a": 6.711, "b": 5.449, "c": 10.74, "beta": 113.7}, "sites": [["Sr", "4e", 0.2876, 0.2247, 0.2051], ["Sr", "4e", 0.2876, 0.7339, 0.4397], ["Cu", "4e", 0.0006, 0.2437, 0.3831], ["O", "2a", 0, 0, 0], ["O", "4e", 0.0007, 0.5066, 0.7749], ["O", "4e", 0.3081, 0.7277, 0.1892], ["O", "4e", 0.3092, 0.2361, 0.4646]], "relaxed_in": "r²SCAN", "starting_structure": "a calculated one from the Materials Project"}, "ground_state": {"method": "r²SCAN", "program": "our DFT code", "energy_above_hull_meV_per_atom": 0, "magnetic_order": "none"}, "run_times": {"this_property": ["Our DFT code, r²SCAN single point with Bader charges (26 atoms, 120 k-points): 16 s on 16 vCPUs (AMD EPYC)."]}}